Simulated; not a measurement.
{"material": "amorphous Ta₀.₉Al₀.₁O₂.₀₆N₀.₂₃ on 4H-SiC", "family": "amorphous insulators on GaN and silicon carbide", "design": {"channel": "4H-SiC", "host": "Ta", "guest": "Al", "share": 0.1, "nitrogen": 0.1}, "what": "one periodic stack of amorphous Ta₀.₉Al₀.₁O₂.₀₆N₀.₂₃ and 4H-SiC(0001), with two interfaces", "formula": "Al3Ta27C120H24N8O72Si120", "method": "Quenched from the melt with the learned potential PET-MAD, and partly relaxed in r²SCAN with the channel's inner planes held. The barriers use this stack's line-up, HSE06 edges for the channel, and dielectric-dependent PBE0 edges for the vibrating glass. The channel is two mirrored halves, whose backs are capped with hydrogen and face each other across a gap.", "check_against_measurements": {"summary": "Barriers for holes were compared with 18 photoemission values from three groups, mostly of simple oxides on GaN. A change of insulator within one group's values was 0.63 eV off, against 1.03 eV for predicting no change, but among the metal oxides alone it was hardly better than predicting no change. Barriers for electrons failed the same check (1.6 eV off, no better than no change), and oxynitrides, the interface's own dipole and the other properties are unchecked.", "properties": {"barrier for holes": {"bar": "missed, with an error in a change of 0.63 eV, where 0.5 was allowed and predicting no change gives 1.03", "least_change_taken_as_resolved": "0.65 eV"}}, "failed": {"barrier for electrons": "an error in a change of 1.63 eV, against a bar of 0.50 and 1.60 for predicting no change"}}, "known_limit": "Against 12 measured cases on GaN and SiC, ten of this method's conduction edges were within about 0.8 eV, as often high as low. MgO's was about 3 eV too low, and that of an oxide of Al and Ti 1.5 eV too high. So a change in the barrier for electrons between insulators was no better than predicting none.", "caveats": ["By our own rule, a cell is partly crystallised if its cations' strongest Bragg peak is over half a perfect crystal's. Glassy ones have 0.15 to 0.4 of it, and some lie between.", "The hybrid's gaps of these glasses can miss those of real films by about 2 eV either way. Silica's is 9.9 eV against a measured 8.9 (Afanas'ev and Stesmans, 2000), and MgO's barriers on GaN are 2.3 eV for holes and 0.1 for electrons, against a measured 1.2 and 2.8 (Supardan and colleagues, 2019)."], "quench_ps": 13.8, "partly_crystallised": false, "strongest_bragg_peak_of_the_cations": 0.312, "barriers_ev": {"electrons": 0.235, "holes": 1.588}, "r2scan_gap_at_one_k_point_ev": 2.75, "largest_force_left_ev_angstrom": 0.092, "structure_from_learned_potential": {"lattice_angstrom": [[9.228, 5.328, 0.0], [-9.228, 5.328, 0.0], [0.0, 0.0, 46.683]], "sites_fractional": [["Si", 0.9991, 0.5015, 0.5842], ["Si", 0.1636, 0.8348, 0.5866], ["Si", 0.0003, 0.0051, 0.5852], ["Si", 0.166, 0.3409, 0.5875], ["Si", 0.3352, 0.6708, 0.587], ["Si", 0.3313, 0.1692, 0.5872], ["Si", 0.4977, 0.5059, 0.5886], ["Si", 0.6752, 0.8441, 0.5897], ["Si", 0.5015, 0.0049, 0.588], ["Si", 0.6664, 0.3343, 0.5873], ["Si", 0.8287, 0.6616, 0.5885], ["Si", 0.8379, 0.1717, 0.587], ["C", 0.1682, 0.6714, 0.5736], ["C", 0.3317, 0.002, 0.5739], ["C", 0.1677, 0.1726, 0.5736], ["C", 0.3332, 0.5034, 0.5734], ["C", 0.5043, 0.838, 0.575], ["C", 0.4991, 0.3369, 0.575], ["C", 0.6669, 0.6713, 0.5755], ["C", 0.8352, 0.0051, 0.573], ["C", 0.6692, 0.1699, 0.574], ["C", 0.8306, 0.5002, 0.5728], ["C", 0.9958, 0.8328, 0.5742], ["C", 0.0007, 0.3355, 0.5723], ["Si", 0.1675, 0.6679, 0.533], ["Si", 0.3331, 0.0003, 0.5333], ["Si", 0.1671, 0.1682, 0.5331], ["Si", 0.3334, 0.5004, 0.5332], ["Si", 0.5013, 0.8342, 0.5339], ["Si", 0.4997, 0.334, 0.5337], ["Si", 0.6665, 0.6677, 0.5341], ["Si", 0.8331, 0.0006, 0.5329], ["Si", 0.6673, 0.1673, 0.5334], ["Si", 0.8322, 0.4998, 0.5328], ["Si", 0.9986, 0.8326, 0.5333], ["Si", 0.0, 0.3331, 0.5326], ["C", 0.1667, 0.5, 0.5197], ["C", 0.3333, 0.8333, 0.5197], ["C", 0.1667, 1.0, 0.5197], ["C", 0.3333, 0.3333, 0.5197], ["C", 0.5, 0.6667, 0.5197], ["C", 0.5, 0.1667, 0.5197], ["C", 0.6667, 0.5, 0.5197], ["C", 0.8333, 0.8333, 0.5197], ["C", 0.6667, 1.0, 0.5197], ["C", 0.8333, 0.3333, 0.5197], ["C", 0.0, 0.6667, 0.5197], ["C", 0.0, 0.1667, 0.5197], ["Si", 0.1667, 0.5, 0.4792], ["Si", 0.3333, 0.8333, 0.4792], ["Si", 0.1667, 1.0, 0.4792], ["Si", 0.3333, 0.3333, 0.4792], ["Si", 0.5, 0.6667, 0.4792], ["Si", 0.5, 0.1667, 0.4792], ["Si", 0.6667, 0.5, 0.4792], ["Si", 0.8333, 0.8333, 0.4792], ["Si", 0.6667, 1.0, 0.4792], ["Si", 0.8333, 0.3333, 0.4792], ["Si", 0.0, 0.6667, 0.4792], ["Si", 0.0, 0.1667, 0.4792], ["C", 0.1667, 0.6667, 0.4656], ["C", 0.3333, 0.0, 0.4656], ["C", 0.1667, 0.1667, 0.4656], ["C", 0.3333, 0.5, 0.4656], ["C", 0.5, 0.8333, 0.4656], ["C", 0.5, 0.3333, 0.4656], ["C", 0.6667, 0.6667, 0.4656], ["C", 0.8333, 0.0, 0.4656], ["C", 0.6667, 0.1667, 0.4656], ["C", 0.8333, 0.5, 0.4656], ["C", 0.0, 0.8333, 0.4656], ["C", 0.0, 0.3333, 0.4656], ["Si", 0.1667, 0.6667, 0.4252], ["Si", 0.3333, 0.0, 0.4252], ["Si", 0.1667, 0.1667, 0.4252], ["Si", 0.3333, 0.5, 0.4252], ["Si", 0.5, 0.8333, 0.4252], ["Si", 0.5, 0.3333, 0.4252], ["Si", 0.6667, 0.6667, 0.4252], ["Si", 0.8333, 0.0, 0.4252], ["Si", 0.6667, 0.1667, 0.4252], ["Si", 0.8333, 0.5, 0.4252], ["Si", 0.0, 0.8333, 0.4252], ["Si", 0.0, 0.3333, 0.4252], ["C", 1.0, 0.5, 0.4119], ["C", 0.1667, 0.8333, 0.4119], ["C", 0.0, 0.0, 0.4119], ["C", 0.1667, 0.3333, 0.4119], ["C", 0.3333, 0.6667, 0.4119], ["C", 0.3333, 0.1667, 0.4119], ["C", 0.5, 0.5, 0.4119], ["C", 0.6667, 0.8333, 0.4119], ["C", 0.5, 1.0, 0.4119], ["C", 0.6667, 0.3333, 0.4119], ["C", 0.8333, 0.6667, 0.4119], ["C", 0.8333, 0.1667, 0.4119], ["Si", 1.0, 0.5, 0.3713], ["Si", 0.1667, 0.8333, 0.3713], ["Si", 0.0, 0.0, 0.3713], ["Si", 0.1667, 0.3333, 0.3713], ["Si", 0.3333, 0.6667, 0.3713], ["Si", 0.3333, 0.1667, 0.3713], ["Si", 0.5, 0.5, 0.3713], ["Si", 0.6667, 0.8333, 0.3713], ["Si", 0.5, 1.0, 0.3713], ["Si", 0.6667, 0.3333, 0.3713], ["Si", 0.8333, 0.6667, 0.3713], ["Si", 0.8333, 0.1667, 0.3713], ["C", 0.1667, 0.6667, 0.3578], ["C", 0.3333, 0.0, 0.3578], ["C", 0.1667, 0.1667, 0.3578], ["C", 0.3333, 0.5, 0.3578], ["C", 0.5, 0.8333, 0.3578], ["C", 0.5, 0.3333, 0.3578], ["C", 0.6667, 0.6667, 0.3578], ["C", 0.8333, 0.0, 0.3578], ["C", 0.6667, 0.1667, 0.3578], ["C", 0.8333, 0.5, 0.3578], ["C", 0.0, 0.8333, 0.3578], ["C", 0.0, 0.3333, 0.3578], ["H", 0.1667, 0.6667, 0.3349], ["H", 0.3333, 0.0, 0.3349], ["H", 0.1667, 0.1667, 0.3349], ["H", 0.3333, 0.5, 0.3349], ["H", 0.5, 0.8333, 0.3349], ["H", 0.5, 0.3333, 0.3349], ["H", 0.6667, 0.6667, 0.3349], ["H", 0.8333, 0.0, 0.3349], ["H", 0.6667, 0.1667, 0.3349], ["H", 0.8333, 0.5, 0.3349], ["H", 0.0, 0.8333, 0.3349], ["H", 0.0, 0.3333, 0.3349], ["Si", 0.0034, 0.5028, 0.9991], ["Si", 0.1645, 0.8375, 0.0005], ["Si", 0.998, 0.0034, 0.0009], ["Si", 0.1663, 0.3367, 0.9992], ["Si", 0.336, 0.6686, 0.0006], ["Si", 0.3301, 0.1669, 0.0003], ["Si", 0.503, 0.5054, 0.0001], ["Si", 0.6669, 0.8357, 0.0014], ["Si", 0.4968, 0.0033, 0.9996], ["Si", 0.6655, 0.3329, 0.9992], ["Si", 0.8361, 0.6675, 0.9998], ["Si", 0.8343, 0.169, 0.9995], ["C", 0.1686, 0.6708, 0.013], ["C", 0.3309, 0.0017, 0.0139], ["C", 0.1658, 0.1697, 0.0133], ["C", 0.3338, 0.501, 0.0136], ["C", 0.4995, 0.837, 0.0134], ["C", 0.4992, 0.3346, 0.0126], ["C", 0.6701, 0.6692, 0.0138], ["C", 0.833, 0.0031, 0.0137], ["C", 0.6668, 0.1676, 0.0128], ["C", 0.8338, 0.4992, 0.0126], ["C", 0.9987, 0.8363, 0.0139], ["C", 1.0, 0.3355, 0.0132], ["Si", 0.167, 0.6674, 0.0537], ["Si", 0.3328, 0.0, 0.0541], ["Si", 0.1667, 0.1675, 0.0539], ["Si", 0.3332, 0.4999, 0.0539], ["Si", 0.4996, 0.8341, 0.0539], ["Si", 0.4998, 0.3335, 0.0536], ["Si", 0.6675, 0.6669, 0.054], ["Si", 0.8334, 0.0007, 0.0541], ["Si", 0.6669, 0.1669, 0.0536], ["Si", 0.8332, 0.4994, 0.0535], ["Si", 0.9996, 0.8338, 0.0541], ["Si", 0.9999, 0.3339, 0.0537], ["C", 0.1667, 0.5, 0.0673], ["C", 0.3333, 0.8333, 0.0673], ["C", 0.1667, 1.0, 0.0673], ["C", 0.3333, 0.3333, 0.0673], ["C", 0.5, 0.6667, 0.0673], ["C", 0.5, 0.1667, 0.0673], ["C", 0.6667, 0.5, 0.0673], ["C", 0.8333, 0.8333, 0.0673], ["C", 0.6667, 1.0, 0.0673], ["C", 0.8333, 0.3333, 0.0673], ["C", 0.0, 0.6667, 0.0673], ["C", 0.0, 0.1667, 0.0673], ["Si", 0.1667, 0.5, 0.1079], ["Si", 0.3333, 0.8333, 0.1079], ["Si", 0.1667, 1.0, 0.1079], ["Si", 0.3333, 0.3333, 0.1079], ["Si", 0.5, 0.6667, 0.1079], ["Si", 0.5, 0.1667, 0.1079], ["Si", 0.6667, 0.5, 0.1079], ["Si", 0.8333, 0.8333, 0.1079], ["Si", 0.6667, 1.0, 0.1079], ["Si", 0.8333, 0.3333, 0.1079], ["Si", 0.0, 0.6667, 0.1079], ["Si", 0.0, 0.1667, 0.1079], ["C", 0.1667, 0.6667, 0.1214], ["C", 0.3333, 0.0, 0.1214], ["C", 0.1667, 0.1667, 0.1214], ["C", 0.3333, 0.5, 0.1214], ["C", 0.5, 0.8333, 0.1214], ["C", 0.5, 0.3333, 0.1214], ["C", 0.6667, 0.6667, 0.1214], ["C", 0.8333, 0.0, 0.1214], ["C", 0.6667, 0.1667, 0.1214], ["C", 0.8333, 0.5, 0.1214], ["C", 0.0, 0.8333, 0.1214], ["C", 0.0, 0.3333, 0.1214], ["Si", 0.1667, 0.6667, 0.1618], ["Si", 0.3333, 0.0, 0.1618], ["Si", 0.1667, 0.1667, 0.1618], ["Si", 0.3333, 0.5, 0.1618], ["Si", 0.5, 0.8333, 0.1618], ["Si", 0.5, 0.3333, 0.1618], ["Si", 0.6667, 0.6667, 0.1618], ["Si", 0.8333, 0.0, 0.1618], ["Si", 0.6667, 0.1667, 0.1618], ["Si", 0.8333, 0.5, 0.1618], ["Si", 0.0, 0.8333, 0.1618], ["Si", 0.0, 0.3333, 0.1618], ["C", 1.0, 0.5, 0.1752], ["C", 0.1667, 0.8333, 0.1752], ["C", 0.0, 0.0, 0.1752], ["C", 0.1667, 0.3333, 0.1752], ["C", 0.3333, 0.6667, 0.1752], ["C", 0.3333, 0.1667, 0.1752], ["C", 0.5, 0.5, 0.1752], ["C", 0.6667, 0.8333, 0.1752], ["C", 0.5, 1.0, 0.1752], ["C", 0.6667, 0.3333, 0.1752], ["C", 0.8333, 0.6667, 0.1752], ["C", 0.8333, 0.1667, 0.1752], ["Si", 1.0, 0.5, 0.2157], ["Si", 0.1667, 0.8333, 0.2157], ["Si", 0.0, 0.0, 0.2157], ["Si", 0.1667, 0.3333, 0.2157], ["Si", 0.3333, 0.6667, 0.2157], ["Si", 0.3333, 0.1667, 0.2157], ["Si", 0.5, 0.5, 0.2157], ["Si", 0.6667, 0.8333, 0.2157], ["Si", 0.5, 1.0, 0.2157], ["Si", 0.6667, 0.3333, 0.2157], ["Si", 0.8333, 0.6667, 0.2157], ["Si", 0.8333, 0.1667, 0.2157], ["C", 0.1667, 0.6667, 0.2292], ["C", 0.3333, 0.0, 0.2292], ["C", 0.1667, 0.1667, 0.2292], ["C", 0.3333, 0.5, 0.2292], ["C", 0.5, 0.8333, 0.2292], ["C", 0.5, 0.3333, 0.2292], ["C", 0.6667, 0.6667, 0.2292], ["C", 0.8333, 0.0, 0.2292], ["C", 0.6667, 0.1667, 0.2292], ["C", 0.8333, 0.5, 0.2292], ["C", 0.0, 0.8333, 0.2292], ["C", 0.0, 0.3333, 0.2292], ["H", 0.1667, 0.6667, 0.2522], ["H", 0.3333, 0.0, 0.2522], ["H", 0.1667, 0.1667, 0.2522], ["H", 0.3333, 0.5, 0.2522], ["H", 0.5, 0.8333, 0.2522], ["H", 0.5, 0.3333, 0.2522], ["H", 0.6667, 0.6667, 0.2522], ["H", 0.8333, 0.0, 0.2522], ["H", 0.6667, 0.1667, 0.2522], ["H", 0.8333, 0.5, 0.2522], ["H", 0.0, 0.8333, 0.2522], ["H", 0.0, 0.3333, 0.2522], ["Ta", 0.9681, 0.8727, 0.8314], ["O", 0.8152, 0.6293, 0.6232], ["O", 0.9955, 0.2376, 0.8558], ["O", 0.1441, 0.8393, 0.6223], ["O", 0.8995, 0.8996, 0.8724], ["Ta", 0.4361, 0.845, 0.7056], ["Ta", 0.5278, 0.8982, 0.8427], ["N", 0.0284, 0.5253, 0.9624], ["O", 0.1646, 0.9876, 0.835], ["O", 0.5119, 0.5289, 0.7223], ["O", 0.5187, 0.5306, 0.9656], ["O", 0.4392, 0.5305, 0.781], ["Ta", 0.8407, 0.0524, 0.8613], ["O", 0.3023, 0.0119, 0.9196], ["O", 0.9514, 0.654, 0.7192], ["O", 0.9609, 0.1047, 0.7293], ["Ta", 0.6297, 0.7067, 0.7015], ["O", 0.2293, 0.1314, 0.7131], ["O", 0.6339, 0.8339, 0.8605], ["O", 0.7088, 0.5476, 0.7642], ["O", 0.4988, 0.3333, 0.8042], ["O", 0.704, 0.6121, 0.6775], ["O", 0.6612, 0.333, 0.6226], ["O", 0.3439, 0.6574, 0.9653], ["O", 0.2084, 0.2549, 0.8164], ["Ta", 0.3465, 0.3453, 0.7114], ["O", 0.9664, 0.3943, 0.7237], ["O", 0.0383, 0.3668, 0.9145], ["O", 0.888, 0.9945, 0.8252], ["O", 0.862, 0.1794, 0.6224], ["O", 0.879, 0.4447, 0.6665], ["Ta", 0.1371, 0.0043, 0.9371], ["Ta", 0.3312, 0.1852, 0.8207], ["Ta", 0.1649, 0.9935, 0.6449], ["O", 0.752, 0.9014, 0.6827], ["Ta", 0.4371, 0.4012, 0.8841], ["O", 0.2448, 0.6237, 0.7572], ["Ta", 0.8197, 0.6949, 0.8872], ["O", 0.3952, 0.9709, 0.7326], ["O", 0.0061, 0.8378, 0.9171], ["Al", 0.007, 0.2657, 0.7109], ["N", 0.5033, 0.0237, 0.6237], ["Al", 0.1607, 0.3572, 0.8395], ["O", 0.1929, 0.5022, 0.8167], ["O", 0.3191, 0.1511, 0.9647], ["Al", 0.5267, 0.43, 0.7721], ["O", 0.3535, 0.3815, 0.6723], ["O", 0.6594, 0.8304, 0.9668], ["Ta", 0.3317, 0.6142, 0.79], ["Ta", 0.5083, 0.1195, 0.6565], ["Ta", 0.9731, 0.1886, 0.933], ["N", 0.1546, 0.3443, 0.9624], ["Ta", 0.5472, 0.685, 0.939], ["O", 0.647, 0.3152, 0.964], ["Ta", 0.7361, 0.4825, 0.654], ["O", 0.3186, 0.0649, 0.7873], ["N", 0.0173, 0.9671, 0.6728], ["O", 0.1954, 0.3678, 0.7211], ["O", 0.1963, 0.7064, 0.9202], ["Ta", 0.8665, 0.0132, 0.6526], ["O", 0.2339, 0.715, 0.706], ["Ta", 0.3589, 0.547, 0.6508], ["O", 0.9956, 0.4922, 0.6184], ["Ta", 0.1956, 0.5053, 0.9386], ["O", 0.3105, 0.1573, 0.6229], ["Ta", 0.8945, 0.6982, 0.7578], ["O", 0.1218, 0.1474, 0.9176], ["O", 0.8597, 0.6639, 0.9652], ["N", 0.3767, 0.8725, 0.8671], ["O", 0.4839, 0.0191, 0.9652], ["O", 0.6899, 0.088, 0.8453], ["O", 0.4035, 0.2463, 0.8598], ["O", 0.3368, 0.6632, 0.6218], ["N", 0.4673, 0.6986, 0.6783], ["O", 0.1455, 0.8444, 0.9651], ["O", 0.4514, 0.8002, 0.8069], ["N", 0.0902, 0.9126, 0.7459], ["O", 0.4999, 0.8133, 0.9189], ["O", 0.9216, 0.7951, 0.7943], ["O", 0.4205, 0.2822, 0.7472], ["O", 0.2967, 0.427, 0.8657], ["O", 0.1616, 0.3591, 0.6226], ["O", 0.8463, 0.1686, 0.9642], ["Ta", 0.499, 0.1774, 0.9389], ["O", 0.5562, 0.0921, 0.9113], ["O", 0.0031, 0.0162, 0.9653], ["Ta", 0.0029, 0.6605, 0.9396], ["O", 0.3125, 0.0188, 0.6704], ["O", 0.8131, 0.7946, 0.728], ["O", 0.0063, 0.6126, 0.7685], ["O", 0.1703, 0.4931, 0.6679], ["Ta", 0.0759, 0.589, 0.7315], ["Ta", 0.2938, 0.0554, 0.7474], ["O", 0.4662, 0.3132, 0.9174], ["O", 0.715, 0.8791, 0.624], ["O", 0.8721, 0.5724, 0.9079], ["Ta", 0.0009, 0.3696, 0.6483], ["O", 0.6242, 0.5462, 0.8746], ["O", 0.5797, 0.3154, 0.6727], ["O", 0.4859, 0.5149, 0.6237], ["O", 0.0101, 0.0162, 0.6207], ["N", 0.9435, 0.1999, 0.6737], ["O", 0.7028, 0.7175, 0.9171], ["Ta", 0.9975, 0.965, 0.7159], ["O", 0.5524, 0.8102, 0.729], ["Ta", 0.3843, 0.8863, 0.9064], ["O", 0.9014, 0.6891, 0.8511], ["O", 0.8431, 0.0783, 0.9039], ["O", 0.3716, 0.5242, 0.9183], ["O", 0.5555, 0.0171, 0.6833]]}, "structure_after_r2scan": {"lattice_angstrom": [[9.228, 5.328, 0.0], [-9.228, 5.328, 0.0], [0.0, 0.0, 46.683]], "sites_fractional": [["Si", 0.9992, 0.4979, 0.5845], ["Si", 0.164, 0.8315, 0.586], ["Si", 0.9997, 0.0017, 0.5851], ["Si", 0.1659, 0.3365, 0.5867], ["Si", 0.3352, 0.6666, 0.5875], ["Si", 0.3304, 0.166, 0.5867], ["Si", 0.4973, 0.5008, 0.5879], ["Si", 0.6741, 0.8399, 0.5896], ["Si", 0.5017, 0.0038, 0.5884], ["Si", 0.668, 0.334, 0.5854], ["Si", 0.8304, 0.6592, 0.5887], ["Si", 0.8376, 0.1686, 0.5864], ["C", 0.1685, 0.6678, 0.5738], ["C", 0.3322, 0.9996, 0.5739], ["C", 0.1667, 0.169, 0.5733], ["C", 0.3333, 0.5006, 0.5732], ["C", 0.5034, 0.8356, 0.5756], ["C", 0.4984, 0.3334, 0.5743], ["C", 0.6672, 0.6679, 0.5757], ["C", 0.8344, 0.0015, 0.573], ["C", 0.669, 0.1672, 0.5737], ["C", 0.8334, 0.5, 0.5723], ["C", 0.9962, 0.8307, 0.5741], ["C", 0.0008, 0.3329, 0.572], ["Si", 0.1675, 0.6672, 0.5331], ["Si", 0.3333, 0.9999, 0.5333], ["Si", 0.1667, 0.1675, 0.5329], ["Si", 0.3333, 0.5, 0.5331], ["Si", 0.5011, 0.8337, 0.5341], ["Si", 0.4992, 0.3333, 0.5334], ["Si", 0.6668, 0.6671, 0.5341], ["Si", 0.833, 1.0, 0.5329], ["Si", 0.6673, 0.1665, 0.5332], ["Si", 0.8331, 0.5002, 0.5326], ["Si", 0.9985, 0.8321, 0.5333], ["Si", 1.0, 0.3327, 0.5325], ["C", 0.1667, 0.5, 0.5197], ["C", 0.3333, 0.8333, 0.5197], ["C", 0.1667, 1.0, 0.5197], ["C", 0.3333, 0.3333, 0.5197], ["C", 0.5, 0.6667, 0.5197], ["C", 0.5, 0.1667, 0.5197], ["C", 0.6667, 0.5, 0.5197], ["C", 0.8333, 0.8333, 0.5197], ["C", 0.6667, 1.0, 0.5197], ["C", 0.8333, 0.3333, 0.5197], ["C", 0.0, 0.6667, 0.5197], ["C", 0.0, 0.1667, 0.5197], ["Si", 0.1667, 0.5, 0.4792], ["Si", 0.3333, 0.8333, 0.4792], ["Si", 0.1667, 1.0, 0.4792], ["Si", 0.3333, 0.3333, 0.4792], ["Si", 0.5, 0.6667, 0.4792], ["Si", 0.5, 0.1667, 0.4792], ["Si", 0.6667, 0.5, 0.4792], ["Si", 0.8333, 0.8333, 0.4792], ["Si", 0.6667, 1.0, 0.4792], ["Si", 0.8333, 0.3333, 0.4792], ["Si", 0.0, 0.6667, 0.4792], ["Si", 0.0, 0.1667, 0.4792], ["C", 0.1667, 0.6667, 0.4656], ["C", 0.3333, 0.0, 0.4656], ["C", 0.1667, 0.1667, 0.4656], ["C", 0.3333, 0.5, 0.4656], ["C", 0.5, 0.8333, 0.4656], ["C", 0.5, 0.3333, 0.4656], ["C", 0.6667, 0.6667, 0.4656], ["C", 0.8333, 0.0, 0.4656], ["C", 0.6667, 0.1667, 0.4656], ["C", 0.8333, 0.5, 0.4656], ["C", 0.0, 0.8333, 0.4656], ["C", 0.0, 0.3333, 0.4656], ["Si", 0.1667, 0.6667, 0.4252], ["Si", 0.3333, 0.0, 0.4252], ["Si", 0.1667, 0.1667, 0.4252], ["Si", 0.3333, 0.5, 0.4252], ["Si", 0.5, 0.8333, 0.4252], ["Si", 0.5, 0.3333, 0.4252], ["Si", 0.6667, 0.6667, 0.4252], ["Si", 0.8333, 0.0, 0.4252], ["Si", 0.6667, 0.1667, 0.4252], ["Si", 0.8333, 0.5, 0.4252], ["Si", 0.0, 0.8333, 0.4252], ["Si", 0.0, 0.3333, 0.4252], ["C", 1.0, 0.5, 0.4119], ["C", 0.1667, 0.8333, 0.4119], ["C", 0.0, 0.0, 0.4119], ["C", 0.1667, 0.3333, 0.4119], ["C", 0.3333, 0.6667, 0.4119], ["C", 0.3333, 0.1667, 0.4119], ["C", 0.5, 0.5, 0.4119], ["C", 0.6667, 0.8333, 0.4119], ["C", 0.5, 1.0, 0.4119], ["C", 0.6667, 0.3333, 0.4119], ["C", 0.8333, 0.6667, 0.4119], ["C", 0.8333, 0.1667, 0.4119], ["Si", 1.0, 0.5, 0.3713], ["Si", 0.1667, 0.8333, 0.3713], ["Si", 0.0, 0.0, 0.3713], ["Si", 0.1667, 0.3333, 0.3713], ["Si", 0.3333, 0.6667, 0.3713], ["Si", 0.3333, 0.1667, 0.3713], ["Si", 0.5, 0.5, 0.3713], ["Si", 0.6667, 0.8333, 0.3713], ["Si", 0.5, 1.0, 0.3713], ["Si", 0.6667, 0.3333, 0.3713], ["Si", 0.8333, 0.6667, 0.3713], ["Si", 0.8333, 0.1667, 0.3713], ["C", 0.1667, 0.6667, 0.3578], ["C", 0.3333, 0.0, 0.3578], ["C", 0.1667, 0.1667, 0.3578], ["C", 0.3333, 0.5, 0.3578], ["C", 0.5, 0.8333, 0.3578], ["C", 0.5, 0.3333, 0.3578], ["C", 0.6667, 0.6667, 0.3578], ["C", 0.8333, 0.0, 0.3578], ["C", 0.6667, 0.1667, 0.3578], ["C", 0.8333, 0.5, 0.3578], ["C", 0.0, 0.8333, 0.3578], ["C", 0.0, 0.3333, 0.3578], ["H", 0.1667, 0.6667, 0.3349], ["H", 0.3333, 0.0, 0.3349], ["H", 0.1667, 0.1667, 0.3349], ["H", 0.3333, 0.5, 0.3349], ["H", 0.5, 0.8333, 0.3349], ["H", 0.5, 0.3333, 0.3349], ["H", 0.6667, 0.6667, 0.3349], ["H", 0.8333, 0.0, 0.3349], ["H", 0.6667, 0.1667, 0.3349], ["H", 0.8333, 0.5, 0.3349], ["H", 0.0, 0.8333, 0.3349], ["H", 0.0, 0.3333, 0.3349], ["Si", 0.0023, 0.4992, 0.9998], ["Si", 0.1641, 0.8341, 0.001], ["Si", 0.9977, 0.0005, 0.0009], ["Si", 0.1654, 0.3331, 0.9995], ["Si", 0.3347, 0.6655, 0.0008], ["Si", 0.33, 0.1638, 0.0003], ["Si", 0.5012, 0.5016, 0.0001], ["Si", 0.666, 0.8314, 0.0006], ["Si", 0.4967, 0.9993, 0.0002], ["Si", 0.665, 0.33, 0.9994], ["Si", 0.8351, 0.6644, 0.0], ["Si", 0.8335, 0.1655, 0.9996], ["C", 0.1679, 0.6682, 0.0134], ["C", 0.331, 0.999, 0.014], ["C", 0.1658, 0.1666, 0.0133], ["C", 0.333, 0.4982, 0.0137], ["C", 0.4997, 0.8338, 0.0133], ["C", 0.4986, 0.3319, 0.0125], ["C", 0.669, 0.6659, 0.0136], ["C", 0.8318, 0.9993, 0.0134], ["C", 0.6665, 0.165, 0.0129], ["C", 0.8325, 0.4964, 0.0128], ["C", 0.998, 0.8337, 0.0139], ["C", 0.9989, 0.332, 0.0134], ["Si", 0.167, 0.667, 0.0539], ["Si", 0.3327, 0.9996, 0.0542], ["Si", 0.1668, 0.167, 0.0539], ["Si", 0.333, 0.4992, 0.0539], ["Si", 0.4998, 0.8335, 0.0538], ["Si", 0.4996, 0.3331, 0.0535], ["Si", 0.6673, 0.6665, 0.0539], ["Si", 0.8329, 0.9998, 0.0539], ["Si", 0.667, 0.1665, 0.0536], ["Si", 0.8329, 0.4988, 0.0536], ["Si", 0.9993, 0.8334, 0.0541], ["Si", 0.9997, 0.3332, 0.0537], ["C", 0.1667, 0.5, 0.0673], ["C", 0.3333, 0.8333, 0.0673], ["C", 0.1667, 1.0, 0.0673], ["C", 0.3333, 0.3333, 0.0673], ["C", 0.5, 0.6667, 0.0673], ["C", 0.5, 0.1667, 0.0673], ["C", 0.6667, 0.5, 0.0673], ["C", 0.8333, 0.8333, 0.0673], ["C", 0.6667, 1.0, 0.0673], ["C", 0.8333, 0.3333, 0.0673], ["C", 0.0, 0.6667, 0.0673], ["C", 0.0, 0.1667, 0.0673], ["Si", 0.1667, 0.5, 0.1079], ["Si", 0.3333, 0.8333, 0.1079], ["Si", 0.1667, 1.0, 0.1079], ["Si", 0.3333, 0.3333, 0.1079], ["Si", 0.5, 0.6667, 0.1079], ["Si", 0.5, 0.1667, 0.1079], ["Si", 0.6667, 0.5, 0.1079], ["Si", 0.8333, 0.8333, 0.1079], ["Si", 0.6667, 1.0, 0.1079], ["Si", 0.8333, 0.3333, 0.1079], ["Si", 0.0, 0.6667, 0.1079], ["Si", 0.0, 0.1667, 0.1079], ["C", 0.1667, 0.6667, 0.1214], ["C", 0.3333, 0.0, 0.1214], ["C", 0.1667, 0.1667, 0.1214], ["C", 0.3333, 0.5, 0.1214], ["C", 0.5, 0.8333, 0.1214], ["C", 0.5, 0.3333, 0.1214], ["C", 0.6667, 0.6667, 0.1214], ["C", 0.8333, 0.0, 0.1214], ["C", 0.6667, 0.1667, 0.1214], ["C", 0.8333, 0.5, 0.1214], ["C", 0.0, 0.8333, 0.1214], ["C", 0.0, 0.3333, 0.1214], ["Si", 0.1667, 0.6667, 0.1618], ["Si", 0.3333, 0.0, 0.1618], ["Si", 0.1667, 0.1667, 0.1618], ["Si", 0.3333, 0.5, 0.1618], ["Si", 0.5, 0.8333, 0.1618], ["Si", 0.5, 0.3333, 0.1618], ["Si", 0.6667, 0.6667, 0.1618], ["Si", 0.8333, 0.0, 0.1618], ["Si", 0.6667, 0.1667, 0.1618], ["Si", 0.8333, 0.5, 0.1618], ["Si", 0.0, 0.8333, 0.1618], ["Si", 0.0, 0.3333, 0.1618], ["C", 1.0, 0.5, 0.1752], ["C", 0.1667, 0.8333, 0.1752], ["C", 0.0, 0.0, 0.1752], ["C", 0.1667, 0.3333, 0.1752], ["C", 0.3333, 0.6667, 0.1752], ["C", 0.3333, 0.1667, 0.1752], ["C", 0.5, 0.5, 0.1752], ["C", 0.6667, 0.8333, 0.1752], ["C", 0.5, 1.0, 0.1752], ["C", 0.6667, 0.3333, 0.1752], ["C", 0.8333, 0.6667, 0.1752], ["C", 0.8333, 0.1667, 0.1752], ["Si", 1.0, 0.5, 0.2157], ["Si", 0.1667, 0.8333, 0.2157], ["Si", 0.0, 0.0, 0.2157], ["Si", 0.1667, 0.3333, 0.2157], ["Si", 0.3333, 0.6667, 0.2157], ["Si", 0.3333, 0.1667, 0.2157], ["Si", 0.5, 0.5, 0.2157], ["Si", 0.6667, 0.8333, 0.2157], ["Si", 0.5, 1.0, 0.2157], ["Si", 0.6667, 0.3333, 0.2157], ["Si", 0.8333, 0.6667, 0.2157], ["Si", 0.8333, 0.1667, 0.2157], ["C", 0.1667, 0.6667, 0.2292], ["C", 0.3333, 0.0, 0.2292], ["C", 0.1667, 0.1667, 0.2292], ["C", 0.3333, 0.5, 0.2292], ["C", 0.5, 0.8333, 0.2292], ["C", 0.5, 0.3333, 0.2292], ["C", 0.6667, 0.6667, 0.2292], ["C", 0.8333, 0.0, 0.2292], ["C", 0.6667, 0.1667, 0.2292], ["C", 0.8333, 0.5, 0.2292], ["C", 0.0, 0.8333, 0.2292], ["C", 0.0, 0.3333, 0.2292], ["H", 0.1667, 0.6667, 0.2522], ["H", 0.3333, 0.0, 0.2522], ["H", 0.1667, 0.1667, 0.2522], ["H", 0.3333, 0.5, 0.2522], ["H", 0.5, 0.8333, 0.2522], ["H", 0.5, 0.3333, 0.2522], ["H", 0.6667, 0.6667, 0.2522], ["H", 0.8333, 0.0, 0.2522], ["H", 0.6667, 0.1667, 0.2522], ["H", 0.8333, 0.5, 0.2522], ["H", 0.0, 0.8333, 0.2522], ["H", 0.0, 0.3333, 0.2522], ["Ta", 0.9704, 0.8492, 0.8312], ["O", 0.8227, 0.629, 0.6237], ["O", 0.0081, 0.2156, 0.8567], ["O", 0.1476, 0.833, 0.6218], ["O", 0.9033, 0.8814, 0.8725], ["Ta", 0.4282, 0.8055, 0.7066], ["Ta", 0.5345, 0.8748, 0.8428], ["N", 0.0256, 0.5197, 0.9632], ["O", 0.1678, 0.9571, 0.8345], ["O", 0.504, 0.4971, 0.7224], ["O", 0.5123, 0.5205, 0.9654], ["O", 0.4412, 0.4985, 0.7812], ["Ta", 0.8476, 0.0343, 0.862], ["O", 0.3033, 0.0035, 0.9196], ["O", 0.9457, 0.6159, 0.7202], ["O", 0.9477, 0.0742, 0.7292], ["Ta", 0.6248, 0.676, 0.7023], ["O", 0.2131, 0.1054, 0.7123], ["O", 0.6361, 0.8078, 0.8613], ["O", 0.707, 0.5156, 0.7634], ["O", 0.4989, 0.2937, 0.8008], ["O", 0.6922, 0.5827, 0.677], ["O", 0.6727, 0.3427, 0.6201], ["O", 0.3407, 0.6542, 0.9657], ["O", 0.2177, 0.2252, 0.8167], ["Ta", 0.3344, 0.318, 0.7105], ["O", 0.9487, 0.3556, 0.7261], ["O", 0.0338, 0.3553, 0.9153], ["O", 0.8914, 0.9732, 0.8256], ["O", 0.8617, 0.1729, 0.6218], ["O", 0.882, 0.431, 0.6668], ["Ta", 0.139, 0.9982, 0.9373], ["Ta", 0.3346, 0.1468, 0.8181], ["Ta", 0.1678, 0.9869, 0.6439], ["O", 0.7587, 0.8752, 0.6843], ["Ta", 0.4655, 0.3571, 0.8784], ["O", 0.2352, 0.5824, 0.7601], ["Ta", 0.823, 0.6789, 0.8875], ["O", 0.3834, 0.9401, 0.7304], ["O", 0.0046, 0.8303, 0.9177], ["Al", 0.9942, 0.2353, 0.7112], ["N", 0.5054, 0.0248, 0.6243], ["Al", 0.1766, 0.3272, 0.8412], ["O", 0.212, 0.4784, 0.8205], ["O", 0.321, 0.1459, 0.9644], ["Al", 0.5238, 0.3976, 0.7698], ["O", 0.3459, 0.3557, 0.6715], ["O", 0.6595, 0.8204, 0.9659], ["Ta", 0.3379, 0.585, 0.7916], ["Ta", 0.5042, 0.088, 0.6602], ["Ta", 0.973, 0.1785, 0.9338], ["N", 0.154, 0.3372, 0.9627], ["Ta", 0.5411, 0.6722, 0.9384], ["O", 0.6482, 0.3105, 0.964], ["Ta", 0.7414, 0.4683, 0.6524], ["O", 0.3054, 0.0257, 0.7847], ["N", 0.0155, 0.9509, 0.6717], ["O", 0.1842, 0.3431, 0.7199], ["O", 0.1953, 0.701, 0.9203], ["Ta", 0.8627, 0.9932, 0.6529], ["O", 0.2268, 0.6728, 0.7083], ["Ta", 0.3526, 0.525, 0.6498], ["O", 0.9953, 0.483, 0.6187], ["Ta", 0.1906, 0.4983, 0.9392], ["O", 0.304, 0.151, 0.6222], ["Ta", 0.8922, 0.6695, 0.7581], ["O", 0.1234, 0.1393, 0.9175], ["O", 0.8584, 0.6596, 0.9653], ["N", 0.3839, 0.8568, 0.8669], ["O", 0.4853, 0.0121, 0.9655], ["O", 0.6966, 0.065, 0.8456], ["O", 0.4307, 0.1987, 0.8557], ["O", 0.3361, 0.6521, 0.6225], ["N", 0.464, 0.6716, 0.6787], ["O", 0.1464, 0.8396, 0.9654], ["O", 0.46, 0.7734, 0.807], ["N", 0.0776, 0.881, 0.7431], ["O", 0.507, 0.8149, 0.9195], ["O", 0.9189, 0.7702, 0.7942], ["O", 0.4121, 0.25, 0.7452], ["O", 0.3149, 0.3824, 0.8672], ["O", 0.1618, 0.3494, 0.6221], ["O", 0.844, 0.1628, 0.9642], ["Ta", 0.5011, 0.1663, 0.94], ["O", 0.5564, 0.0852, 0.9113], ["O", 0.0041, 0.0134, 0.9651], ["Ta", 0.0034, 0.6556, 0.9407], ["O", 0.305, 0.9955, 0.6707], ["O", 0.8033, 0.7582, 0.7284], ["O", 0.0038, 0.5858, 0.7701], ["O", 0.1668, 0.4725, 0.6678], ["Ta", 0.0677, 0.5498, 0.7337], ["Ta", 0.2819, 0.0242, 0.7448], ["O", 0.4735, 0.3035, 0.9158], ["O", 0.7113, 0.8699, 0.6243], ["O", 0.8763, 0.5608, 0.9089], ["Ta", 0.9965, 0.3531, 0.6476], ["O", 0.6435, 0.5202, 0.8707], ["O", 0.5869, 0.2879, 0.6706], ["O", 0.4824, 0.5007, 0.6231], ["O", 0.0079, 0.0081, 0.6209], ["N", 0.9342, 0.1799, 0.6733], ["O", 0.6873, 0.686, 0.9149], ["Ta", 0.979, 0.934, 0.7142], ["O", 0.5463, 0.7758, 0.7303], ["Ta", 0.3845, 0.876, 0.9063], ["O", 0.9112, 0.6725, 0.852], ["O", 0.8468, 0.0621, 0.9044], ["O", 0.3606, 0.5318, 0.9192], ["O", 0.5513, 0.9749, 0.684]]}, "definitions": "The barrier for holes is the channel's valence edge less the insulator's, and that for electrons is the insulator's conduction edge less the channel's. By our own rule, the glass's valence edge passes over one filled level for every 20 anions, which in oxides usually puts it 0.2 to 0.7 eV under the highest, and with nitrogen can put it further. Its conduction edge passes over up to as many empty levels that are spread over fewer than ten atoms.", "run_times": ["r²SCAN and HSE06 on the channel's crystal (8 atoms): 8 s on 16 vCPUs (Intel Xeon).", "melt, quench and vibrations of the glass with PET-MAD, 6 runs (102 atoms): 1,990 to 2,367 s each on 4 vCPUs (AMD EPYC).", "r²SCAN relaxation of the glass in the DFT code, 6 runs (102 atoms): 331 to 698 s each on 16 vCPUs (Intel Xeon).", "levels of the glass in the DFT code, once with HSE06 and twice with dielectric-dependent PBE0, 6 runs (102 atoms): 320 to 874 s each on 16 vCPUs (Intel Xeon).", "melt and quench of the insulator on the channel with PET-MAD, 10 runs (278 atoms): 558 to 1,229 s each on 16 vCPUs (AMD EPYC, Intel Xeon).", "r²SCAN relaxation of the stack in the DFT code, 10 runs (374 atoms): 232 to 810 s each on 16 vCPUs (Intel Xeon)."]}